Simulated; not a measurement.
{"formula": "CaMgRuH6", "space_group": "F-43m", "property": "effective masses", "method": {"name": "r²SCAN without spin–orbit coupling or phonons, as the bare bands' conductivity masses, averaged over each edge's carriers at 300 K", "program": "The DFT code and BoltzTraP2 26.3.1"}, "notes": ["The distance to the next band is the least at one k-point, among the states within 0.1 eV of the edge.", "The remaining notes are on the crystal's structure and ground state.", "The gap in r²SCAN is typically 20 to 30% too narrow, by our tests."], "caution": "Some of these results are doubtful; see the notes after them.", "values": {"electron_mass_mₑ": 0.69, "electron_density_of_states_mass_mₑ": 1.5, "effective_density_of_conduction_states_at_300_K_per_cm3": 4.6e+19, "conduction_bottom_at": "X", "distance_to_the_next_conduction_band_eV": 2.21, "hole_mass_mₑ": 7.7, "hole_density_of_states_mass_mₑ": 31, "effective_density_of_valence_states_at_300_K_per_cm3": 4.3e+21, "valence_top_at": "W", "distance_to_the_next_valence_band_eV": 0.0}, "structure": {"cell": {"a": 6.906}, "sites": [["Ca", "4a", 0, 0, 0], ["Mg", "4b", 0.5, 0.5, 0.5], ["Ru", "4c", 0.25, 0.25, 0.25], ["H", "24g", 0.0056, 0.25, 0.25]], "relaxed_in": "r²SCAN", "starting_structure": "a calculated one, made by putting other elements into a structure from the Materials Project or the Crystallography Open Database and relaxing it with the learned potential PET-OMat"}, "ground_state": {"method": "r²SCAN", "program": "dft", "energy_above_hull_meV_per_atom": 19, "magnetic_order": "none"}, "notes_on_the_results": {"notes": ["The valence band comes within 0.02 eV of its top at X too."], "on_the_method": {"known_error": "We have no test on bands as narrow as its holes', whose masses depend strongly on the functional, and whose real carriers often hop as small polarons."}}, "run_times": {"this_property": ["r²SCAN single point with band energies, 6 runs (9 atoms, 5×5×5 k-mesh): from 4 s (bands at 1 k-point) to 20 s (bands at 320 k-points) on 4 vCPUs (Intel Xeon), summing to 64 s.", "BoltzTraP2, band interpolation and Boltzmann transport (9 atoms, 4 bands, 292 irreducible k-points): 9 s on 4 vCPUs (AMD EPYC).", "Together these used 4.9 vCPU-minutes."]}}